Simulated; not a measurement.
{"formula": "BiScO3", "space_group": "R3c", "property": "band gap", "method": {"name": "HSE06, without phonons or spin–orbit coupling, but for the values that name the coupling", "program": "dft", "known_error": "In our tests on 56 compounds of Tl, Pb or Bi, HSE06 without spin–orbit coupling missed the measured gap by 0.5 eV on average, and was usually too wide."}, "notes": ["HSE06's band edges were sought on its k-mesh, at points where the ground state's bands lie at or near their edges, and where its own levels pointed to a narrower gap. So a place that symmetry doesn't fix is usually taken from those bands, and is only rough.", "The change that spin–orbit coupling makes to the gap is from HSE06 made self-consistent with it.", "In our tests on 16 gaps under 4 eV, HSE06 with the coupling was 0.2 eV narrower than measured on average, and it can be 1 eV narrower in an ionic crystal.", "Coordinates of k are in the reciprocal axes of the conventional cell."], "structure": {"cell": {"a": 5.756, "c": 14.423}, "sites": [["Bi", "6a", 0, 0, 0], ["Sc", "6a", 0, 0, 0.2148], ["O", "18b", 0.1013, 0.359, 0.2772]], "relaxed_in": "r²SCAN", "starting_structure": "a calculated one from the Materials Project"}, "values": {"band_gap_eV": 4.29, "gap_type": "indirect", "valence_top_at": "near k = (0, 0.23, 1.36)", "conduction_bottom_at": "zone-boundary point k = (0, 0.5, 1)", "least_direct_gap_eV": 4.36, "least_direct_gap_at": "zone-boundary point k = (0, 0.5, 1)", "band_gap_with_spin_orbit_eV": 3.83, "least_direct_gap_with_spin_orbit_eV": 3.9}, "ground_state": {"method": "r²SCAN", "program": "dft", "energy_above_hull_meV_per_atom": 27, "band_gap_eV": 3.6, "band_gap_with_spin_orbit_eV": 3.14, "magnetic_order": "none"}, "run_times": {"this_property": ["HSE06 single point with band energies, 2 runs (10 atoms): 9 s (3×3×3 k-mesh, bands at 3 k-points) and 18 s (50 k-points, bands at 5 k-points) on 16 vCPUs (AMD EPYC).", "HSE06+SOC single point with band energies (10 atoms, 3×3×3 k-mesh, bands at 3 k-points): 74 s on 16 vCPUs (AMD EPYC).", "Together these used 27 vCPU-minutes."]}}